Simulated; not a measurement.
{"formula": "CoPS", "space_group": "P2_13", "property": "refractive index and optical absorption", "method": {"name": "r²SCAN by independent particles, moved to HSE06's gap, without excitons, local fields, phonons or spin–orbit coupling", "program": "dft", "known_error": "In our tests on 54 crystals with direct gaps over 1.2 eV, it missed the refractive index measured below the gap by 3% on average, while Abbe numbers were about a quarter too high, and absorption near the edge was often only half the measured."}, "notes": ["The onsets share the error of HSE06's gap. In our tests on eight compounds of Cr, Fe, Co or Ni without moments, HSE06's gap was always wider than the measured one, by 0.5 to 2.3 eV, about as much as it lay above plain r²SCAN's.", "Coordinates of k are in the reciprocal axes of the conventional cell.", "The remaining notes are on the crystal's structure and ground state.", "The gap in r²SCAN is typically 20 to 30% too narrow, by our tests."], "caution": "Some of these results are doubtful; see the notes after them.", "structure": {"cell": {"a": 5.405}, "sites": [["Co", "4a", 0.2526, 0.2526, 0.2526], ["P", "4a", 0.8645, 0.8645, 0.8645], ["S", "4a", 0.6348, 0.6348, 0.6348]], "relaxed_in": "r²SCAN", "starting_structure": "a calculated one from the Materials Project"}, "values": {"refractive_index_at_long_wavelengths": 3.81, "electronic_permittivity": 14.5, "refractive_index_at_589_nm": 4.49, "abbe_number": null, "onset_of_direct_absorption_at_1_per_μm_eV": 2.46, "onset_above_band_gap_eV": 0.39, "onset_of_direct_absorption_at_10_per_μm_eV": 2.66, "direct_absorption_at_589_nm_per_μm": 0, "efficiency_of_an_ideal_solar_cell_0.5_μm_thick_by_direct_absorption_percent": 10.7}, "ground_state": {"method": "r²SCAN", "program": "dft", "energy_above_hull_meV_per_atom": 16, "magnetic_order": "none"}, "notes_on_the_results": {"notes": ["Every transition is moved up by 0.72 eV, which makes the least direct gap 2.46 eV, as in HSE06. The band gap in HSE06 is 2.08 eV, and without phonons nothing is absorbed between the two.", "The transition across r²SCAN's least direct gap, at a point near k = (0.38, 0.31, 0), is weak: its Kane energy 2|p|²/m is 0.26 eV, as a mean over polarisations. The first transition at that point whose mean Kane energy is 1 eV or more lies 0.42 eV higher.", "Up to 9 eV, the mean ε₂, smoothed by 0.1 eV, has a peak of 26 at 3.2 eV.", "The index rises by 1.0515 from 656 to 486 nm, for an Abbe number of 3.3, which doesn't count, since the crystal absorbs at or near those wavelengths.", "Sunlight (AM1.5G) offers 12.9 mA/cm² above the band gap of 2.08 eV, of which a film 500 nm thick on a mirror, with no reflection at its front, absorbs 6.6 by direct transitions. With only the radiative loss of a perfect absorber with that gap, a film's efficiency would be 10.7%. With so indirect a gap a real film also absorbs with a phonon's help, as silicon does, and could be far more efficient.", "If this gap lies between the filled and the empty d levels of Co, HSE06 may overstate it, since in pyrite it sets such levels over 1 eV farther apart than GW does (Zhang and Jiang, 2021, Front. Chem. 9, 747972). The onsets would then be too high, and the index too low.", "The remaining notes are on the crystal's structure and ground state.", "The crystal lies 16 meV per atom above another structure of this formula, one built by analogy with a form of FePS, in space group P2_1/c."]}, "run_times": {"this_property": ["HSE06 single point with band energies (12 atoms, 5×5×5 k-mesh, bands at 7 k-points): 25 s on 16 vCPUs (AMD EPYC).", "r²SCAN single point with independent-particle optics (12 atoms, 5×5×5 k-mesh, 112 bands, k·p interpolation between the k-points): 34 s on 4 vCPUs (AMD EPYC).", "r²SCAN single point with independent-particle optics (12 atoms, 5×5×5 k-mesh, 1 k-point for the optics, 38 empty bands): 11 s on 4 vCPUs (AMD EPYC).", "Together these used 9.7 vCPU-minutes."]}}